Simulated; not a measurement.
{"formula": "PbV6O11", "space_group": "Cc", "property": "band gap and magnetic moments under pressure", "method": {"name": "r²SCAN+U (U = 1 eV on V), from cells of slightly less and more volume with the shape and atoms relaxed, at 0 K", "program": "dft", "known_error": "In our tests of r²SCAN on nine mostly stiff crystals without moments, the gap's dE/d ln V was on average 1.0 eV from the measured one and its dE/dP 7 meV per GPa, though a soft crystal's error per GPa can be many times that, and those tests say nothing of a magnet's slopes."}, "notes": ["The slopes leave out spin–orbit coupling, which can change them.", "The remaining notes are on the crystal's structure and ground state.", "In our tests on oxides, the gap in r²SCAN with a U missed measured ones by 0.5 eV on average, and was about as often too wide as too narrow.", "r²SCAN+U can choose the wrong magnetic order, or give one to a crystal that really has none.", "With a U, an order of the d orbitals can distort a crystal far more than it really does."], "caution": "The crystal's structure or ground state is in some doubt; see the notes after the results.", "values": {"gap_slope_with_pressure_meV_per_GPa": -11.6, "gap_slope_with_log_volume_eV": 1.89, "least_direct_gap_slope_with_log_volume_eV": 1.62, "log_moment_slope_with_log_volume": 0.26, "hydrostatic_bulk_modulus_GPa": 162}, "structure": {"cell": {"a": 5.866, "b": 10.027, "c": 13.143, "beta": 90.28}, "sites": [["Pb", "4a", 0, 0.1699, 0], ["V", "4a", 0.0018, 0.1646, 0.5294], ["V", "4a", 0.0033, 0.0031, 0.2725], ["V", "4a", 0.0036, 0.4991, 0.4169], ["V", "4a", 0.2531, 0.2501, 0.272], ["V", "4a", 0.2623, 0.254, 0.7716], ["V", "4a", 0.494, 0.0004, 0.1264], ["O", "4a", 0.0024, 0.3323, 0.1969], ["O", "4a", 0.0054, 0.351, 0.5235], ["O", "4a", 0.0072, 0.3232, 0.8562], ["O", "4a", 0.0125, 0.1671, 0.6823], ["O", "4a", 0.2306, 0.419, 0.0262], ["O", "4a", 0.2382, 0.092, 0.8549], ["O", "4a", 0.2473, 0.0842, 0.1945], ["O", "4a", 0.2515, 0.4093, 0.6976], ["O", "4a", 0.2687, 0.0824, 0.5215], ["O", "4a", 0.271, 0.4137, 0.357], ["O", "4a", 0.4974, 0.3298, 0.8636]], "relaxed_in": "r²SCAN+U (U = 1 eV on V)", "starting_structure": "a measured one from the Crystallography Open Database"}, "ground_state": {"method": "r²SCAN+U", "program": "dft", "energy_above_hull_meV_per_atom": 7, "band_gap_eV": 0.5, "band_gap_with_spin_orbit_eV": 0.51, "magnetic_order": "ferrimagnetic"}, "notes_on_the_results": {"notes": ["With 2% less and more volume (steps of 0.02 in ln V), and the shape and atoms relaxed, in the same magnetic order, the pressure changes by +3.54 and −2.94 GPa, which is a bulk modulus of 162 GPa. Each 1% of volume changes a by 0.24%, b by 0.21% and c by 0.55%, and the angles too.", "The r²SCAN+U gap changes by −38 meV when squeezed and by +37 meV when stretched, so dE/d ln V is 1.89 eV and dE/dP is −11.6 meV per GPa.", "The least direct gap changes by −30 meV when squeezed and by +34 meV when stretched, so its dE/d ln V is 1.62 eV and its dE/dP is −10.0 meV per GPa.", "The integral of the spin density's size, which is 0.58 μB per atom, changes by −0.55% when squeezed and by +0.47% when stretched, so d ln m/d ln V is 0.26. The net moment doesn't change.", "The remaining notes are on the crystal's structure and ground state.", "The crystal's relaxation began in space group P6_3mc with 36 atoms in the primitive cell, and didn't keep that symmetry.", "The ground state's band edges weren't searched for again with spin–orbit coupling, so its gap with that may be too wide."]}, "run_times": {"this_property": ["r²SCAN+U relaxation in a fixed cell, 9 runs (36 atoms, 120 k-points, spin-polarised): from 5.1 min to 9.6 min (both of those: 9 steps) on 16 vCPUs (AMD EPYC), summing to 62 min.", "r²SCAN+U single point with band energies, 3 runs (36 atoms, 120 k-points, spin-polarised): from 97 s to 1.7 min (both of those: bands at 36 k-points) on 16 vCPUs (AMD EPYC), summing to 5.0 min.", "Together these used 18 vCPU-hours."]}}